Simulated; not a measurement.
{"material": "amorphous SiO₂/largely crystalline HfO₂ with an oxide layer of Ti, at 3.6×10¹⁴ cations/cm²", "family": "thinner and thicker dipole layers between amorphous silica and largely crystalline hafnia", "design": {"dopant": "Ti", "codopant": null, "share": 50, "cations": 4}, "added_cations_1e14_per_cm2": {"Ti": 3.63}, "method": "Learned potentials made this structure. NEP89 quenched the two films, and PET-MAD relaxed them, and then, with every mass set to 25 u, melted the middle of the stack at 5000 K, held it at 3200 K for 4.5 ps, cooled it to 1400 K in 9 ps and then to 100 K, and relaxed it. r²SCAN at 500 eV (PAW, Γ point, dipole correction) then relaxed it for up to 12 steps, towards 0.12 eV/Å. Atoms tagged 0 stayed where the potentials put them, and those tagged 2 moved as one body. The undoped stacks' and crystalline oxides' values were calculated beforehand in the DFT code, with the same PAW files. A threshold shift is the vacuum step of a blank, which is the same stack with a layer of HfO₂, less this stack's. The blank's layer has as many cations as this one. What HSE06 adds to the blank is taken from a blank with eight. No cell was tested for whether bonds still join the silica to the hafnia.", "check_against_measurements": "At this dose the method failed its check. With La, Al and Y, mean shifts from the blank were 0.165 V off, where predicting no shift gives 0.166, though the three came out in the measured order. From the stack with no layer, which wasn't the check's zero, they were 0.05 V off. The measured values were interpolated or scaled from other doses, and the other elements and quantities are unchecked at this one. Measured with Ti alone, in other stacks: about +0.25 V for 1 nm of its oxide (Maeng et al., Applied Physics Letters 96, 082905, 2010).", "limits": "There is no silicon channel, gate metal or fixed charge, and the layer was put at the interface by hand. The potentials have no explicit long-range electrostatics. PET-MAD's energies favour large dipoles more than r²SCAN's do, so it probably exaggerates differences between layers. The slab's free faces can set its gap. The melt's height is fixed by an assumed volume for each oxide, which the added thickness mostly repeats.", "note": "This is one small glass. Its step scatters from glass to glass by 0.6 to 1.2 V, depending on the layer, so only the mean of many is a prediction. A state's shares are as the DFT code divides it among the atoms, and another division would give other shares.", "zero_of_the_shifts": "The blank only adds HfO₂ to HfO₂, which should shift nothing, yet its vacuum step lies 0.21 ± 0.05 V from that of the stack with no layer, for an unknown cause. So the zero of these shifts is unsure by about that much, and those from the blank were mostly more negative than the measured ones. This layer's mean shift is negative from the blank and positive from the stack with no layer, so the calculation doesn't show which way it moves a threshold.", "threshold_shift_of_all_cells_V": {"mean": -0.083, "standard_error": 0.065, "cells": 126, "mean_from_the_stack_with_no_layer": 0.122}, "r2SCAN": {"vacuum_step_hafnia_less_silica_eV": -0.138, "slab_gap_eV": 2.694, "highest_filled_state_shares": {"O": 0.95, "Si": 0.0, "Hf": 0.05, "Ti": 0.0}, "lowest_empty_state_shares": {"O": 0.29, "Si": 0.0, "Hf": 0.09, "Ti": 0.62}, "threshold_shift_V": -0.153, "largest_force_left_eV_per_angstrom": 0.107, "dopants": {"Ti": {"effective_coordination_number": 4.22, "oxygen_bond_angstrom": 1.85, "share_of_its_oxygens_on_Si": 0.31, "share_of_its_oxygens_on_Hf": 0.69}}, "Si_O_Si_bridges": 43, "oxygens_on_one_Si": 9, "O_O_bonds": 0}, "structure_from_the_learned_potentials": {"cell_angstrom": [10.5, 10.5, 28.0], "elements": "O O O O Si O O Si O Si O Si O O O O O Si Si O O Si Si Si O Si O O O Si O O O Si Si O O O Si O Si O O Si O Si O O Si O O O O O Si O O O O O O Si O Si Si O O O Si O O Si O O Hf O O O O O Hf O Hf Hf O O O Hf Hf O Hf Hf O O Hf Hf O O O O O O O O O Hf O O Hf Hf O O O O O O O Hf O O O Hf Hf Hf O Hf Hf O O O Hf O O O Hf O O O Hf O Hf O Hf O Ti O O O O Ti Ti O O O Ti O", "tags": "111010101100111010101010011111110101000001110000000000011001110011110001112212122212112122222111111122121221212212112121112111222212211221112122111111111111", "positions_angstrom": [[2.038, 3.608, 11.729], [7.395, 8.17, 9.76], [6.252, 5.663, 18.132], [5.884, 2.443, 5.685], [1.655, 4.297, 15.08], [0.564, 1.267, 5.6], [5.849, 3.927, 10.867], [8.22, 1.629, 8.486], [8.986, 6.198, 9.652], [3.788, 6.578, 9.27], [4.979, 0.571, 7.451], [3.121, 4.092, 7.868], [8.637, 9.357, 13.6], [0.349, 9.043, 10.016], [0.625, 3.837, 13.953], [8.508, 2.124, 5.446], [9.468, 0.053, 11.522], [9.2, 8.319, 6.063], [1.379, 8.329, 9.171], [8.0, 7.351, 5.457], [5.777, 1.169, 9.976], [5.835, 0.018, 8.704], [9.674, 9.154, 12.363], [1.862, 1.843, 8.963], [3.276, 1.653, 5.817], [5.894, 8.183, 10.34], [8.54, 1.985, 10.0], [3.32, 5.04, 9.173], [0.01, 5.257, 11.697], [0.538, 3.851, 12.324], [6.161, 4.427, 13.674], [2.541, 7.459, 9.84], [7.012, 6.582, 7.734], [9.189, 6.119, 11.284], [3.934, 6.487, 6.355], [10.0, 2.654, 12.018], [9.583, 1.3, 7.682], [5.411, 6.386, 5.661], [4.66, 1.943, 6.635], [0.157, 7.94, 5.413], [6.974, 6.236, 6.132], [0.655, 9.163, 13.038], [3.08, 1.887, 10.004], [6.843, 4.101, 12.194], [1.915, 0.639, 7.871], [9.534, 1.0, 6.079], [1.792, 3.168, 8.0], [2.84, 7.321, 5.496], [8.152, 7.243, 8.694], [7.395, 0.229, 8.297], [2.162, 9.77, 5.61], [4.149, 7.168, 7.797], [7.429, 4.682, 5.814], [3.195, 5.057, 6.58], [1.643, 8.293, 5.993], [1.987, 1.15, 12.428], [5.06, 6.797, 10.234], [9.048, 9.944, 5.812], [7.467, 2.858, 7.727], [9.294, 7.636, 11.836], [4.403, 2.184, 12.1], [5.75, 2.275, 11.15], [4.41, 3.12, 7.724], [1.981, 0.748, 6.226], [2.864, 2.205, 11.601], [0.583, 1.62, 9.915], [5.164, 9.211, 9.303], [7.946, 5.25, 11.928], [7.337, 3.072, 6.119], [9.196, 7.953, 7.666], [1.437, 8.235, 7.59], [9.805, 1.494, 10.905], [5.933, 8.665, 11.852], [0.426, 8.318, 18.844], [2.245, 0.549, 22.159], [0.493, 6.948, 22.583], [1.8, 3.488, 16.497], [2.249, 9.796, 20.574], [10.114, 0.537, 18.217], [5.746, 9.803, 20.571], [9.244, 0.55, 22.157], [5.746, 7.276, 20.772], [3.981, 0.146, 18.691], [5.745, 0.553, 22.155], [7.345, 7.599, 16.82], [7.015, 2.431, 12.24], [5.745, 2.026, 20.765], [9.298, 4.066, 18.079], [7.497, 8.39, 21.055], [7.496, 4.508, 22.528], [5.745, 5.802, 22.16], [0.497, 3.135, 21.057], [3.997, 4.507, 22.531], [0.576, 3.133, 18.905], [6.876, 5.849, 15.994], [0.736, 1.603, 17.039], [7.847, 10.364, 16.641], [0.955, 0.714, 15.254], [2.478, 8.176, 16.114], [4.85, 1.703, 14.851], [0.496, 4.505, 22.528], [9.246, 7.271, 20.762], [7.213, 7.085, 14.326], [7.499, 6.95, 22.582], [7.435, 8.635, 19.015], [7.496, 3.14, 21.054], [2.246, 7.268, 20.768], [4.314, 7.397, 14.13], [3.994, 8.388, 21.058], [9.254, 9.393, 18.354], [7.496, 9.758, 22.53], [0.494, 9.755, 22.525], [8.518, 5.138, 16.56], [2.246, 2.018, 20.767], [4.956, 4.796, 16.208], [5.487, 1.465, 18.122], [3.994, 6.948, 22.587], [5.857, 7.59, 18.327], [9.247, 2.022, 20.767], [6.052, 9.47, 14.795], [3.891, 3.485, 18.873], [3.511, 6.202, 15.716], [3.995, 3.139, 21.056], [0.931, 7.246, 17.214], [9.644, 2.756, 16.74], [2.105, 4.405, 18.468], [2.245, 5.799, 22.16], [5.745, 4.554, 20.573], [3.995, 1.698, 22.583], [3.997, 9.757, 22.532], [5.773, 3.656, 18.153], [7.494, 1.7, 22.58], [9.243, 9.799, 20.572], [4.631, 10.1, 16.844], [6.135, 0.934, 16.29], [9.246, 4.548, 20.57], [0.496, 1.697, 22.586], [0.317, 5.558, 18.083], [8.172, 8.815, 15.414], [4.162, 8.593, 18.938], [9.245, 5.801, 22.154], [7.57, 3.287, 18.903], [0.496, 8.385, 21.054], [2.248, 4.547, 20.575], [5.901, 8.126, 13.586], [4.95, 7.417, 16.495], [3.335, 9.924, 14.153], [2.45, 0.92, 17.941], [6.442, 2.982, 16.246], [5.025, 3.434, 14.802], [1.66, 10.481, 13.781], [1.433, 5.883, 15.425], [9.875, 8.41, 16.491], [2.799, 6.098, 17.651], [3.994, 8.986, 15.518], [3.228, 4.344, 14.52]]}, "structure_after_r2SCAN": {"cell_angstrom": [10.5, 10.5, 28.0], "elements": "O O O O Si O O Si O Si O Si O O O O O Si Si O O Si Si Si O Si O O O Si O O O Si Si O O O Si O Si O O Si O Si O O Si O O O O O Si O O O O O O Si O Si Si O O O Si O O Si O O Hf O O O O O Hf O Hf Hf O O O Hf Hf O Hf Hf O O Hf Hf O O O O O O O O O Hf O O Hf Hf O O O O O O O Hf O O O Hf Hf Hf O Hf Hf O O O Hf O O O Hf O O O Hf O Hf O Hf O Ti O O O O Ti Ti O O O Ti O", "tags": "111010101100111010101010011111110101000001110000000000011001110011110001112212122212112122222111111122121221212212112121112111222212211221112122111111111111", "positions_angstrom": [[2.079, 3.607, 11.696], [7.397, 8.165, 9.762], [6.302, 5.782, 18.121], [5.884, 2.443, 5.685], [1.718, 4.38, 15.058], [0.564, 1.267, 5.6], [5.882, 3.917, 10.833], [8.22, 1.629, 8.486], [9.006, 6.201, 9.631], [3.792, 6.581, 9.273], [4.979, 0.571, 7.451], [3.121, 4.092, 7.868], [8.702, 9.371, 13.577], [0.321, 9.016, 9.998], [0.702, 3.892, 13.927], [8.508, 2.124, 5.446], [9.51, 0.062, 11.512], [9.2, 8.319, 6.063], [1.373, 8.318, 9.172], [8.0, 7.351, 5.457], [5.79, 1.161, 9.973], [5.835, 0.018, 8.704], [9.735, 9.154, 12.342], [1.862, 1.843, 8.963], [3.276, 1.653, 5.817], [5.893, 8.192, 10.338], [8.552, 1.992, 9.995], [3.32, 5.044, 9.169], [0.056, 5.265, 11.656], [0.587, 3.868, 12.303], [6.182, 4.462, 13.62], [2.545, 7.465, 9.839], [7.012, 6.582, 7.734], [9.227, 6.122, 11.264], [3.934, 6.487, 6.355], [10.039, 2.676, 12.006], [9.583, 1.3, 7.682], [5.411, 6.386, 5.661], [4.66, 1.943, 6.635], [0.157, 7.94, 5.413], [6.974, 6.236, 6.132], [0.726, 9.156, 12.997], [3.092, 1.87, 9.984], [6.873, 4.104, 12.16], [1.915, 0.639, 7.871], [9.534, 1.0, 6.079], [1.792, 3.168, 8.0], [2.84, 7.321, 5.496], [8.152, 7.243, 8.694], [7.395, 0.229, 8.297], [2.162, 9.77, 5.61], [4.149, 7.168, 7.797], [7.429, 4.682, 5.814], [3.195, 5.057, 6.58], [1.643, 8.293, 5.993], [2.005, 1.145, 12.397], [5.063, 6.803, 10.237], [9.048, 9.944, 5.812], [7.467, 2.858, 7.727], [9.333, 7.633, 11.822], [4.429, 2.17, 12.074], [5.778, 2.272, 11.142], [4.41, 3.12, 7.724], [1.981, 0.748, 6.226], [2.892, 2.196, 11.582], [0.586, 1.627, 9.901], [5.165, 9.207, 9.288], [7.988, 5.239, 11.89], [7.337, 3.072, 6.119], [9.196, 7.953, 7.666], [1.437, 8.235, 7.59], [9.822, 1.508, 10.905], [5.93, 8.708, 11.836], [0.507, 8.43, 18.831], [2.331, 0.671, 22.142], [0.579, 7.069, 22.566], [1.885, 3.575, 16.475], [2.334, 9.917, 20.558], [10.194, 0.649, 18.168], [5.832, 9.925, 20.554], [9.33, 0.672, 22.14], [5.832, 7.398, 20.755], [4.046, 0.263, 18.688], [5.831, 0.674, 22.139], [7.378, 7.711, 16.794], [7.046, 2.435, 12.222], [5.831, 2.148, 20.749], [9.382, 4.169, 18.064], [7.582, 8.511, 21.038], [7.582, 4.629, 22.511], [5.831, 5.924, 22.143], [0.583, 3.257, 21.04], [4.082, 4.628, 22.515], [0.666, 3.226, 18.88], [6.928, 5.947, 16.0], [0.81, 1.705, 16.989], [7.911, 10.46, 16.627], [0.982, 0.759, 15.219], [2.52, 8.272, 16.093], [4.901, 1.79, 14.881], [0.581, 4.627, 22.512], [9.332, 7.393, 20.746], [7.247, 7.144, 14.313], [7.584, 7.071, 22.565], [7.522, 8.729, 18.996], [7.582, 3.261, 21.038], [2.331, 7.39, 20.752], [4.347, 7.491, 14.123], [4.08, 8.509, 21.042], [9.336, 9.508, 18.351], [7.582, 9.879, 22.513], [0.58, 9.877, 22.509], [8.575, 5.264, 16.576], [2.331, 2.14, 20.751], [5.011, 4.906, 16.202], [5.552, 1.583, 18.11], [4.079, 7.07, 22.57], [5.926, 7.711, 18.318], [9.332, 2.143, 20.751], [6.108, 9.546, 14.774], [3.966, 3.587, 18.859], [3.555, 6.298, 15.699], [4.081, 3.26, 21.04], [0.984, 7.343, 17.213], [9.739, 2.887, 16.698], [2.182, 4.505, 18.458], [2.331, 5.92, 22.144], [5.831, 4.676, 20.556], [4.081, 1.82, 22.566], [4.083, 9.878, 22.515], [5.844, 3.771, 18.153], [7.58, 1.822, 22.564], [9.329, 9.921, 20.555], [4.742, 10.182, 16.86], [6.21, 1.043, 16.298], [9.332, 4.67, 20.554], [0.581, 1.818, 22.57], [0.393, 5.654, 18.089], [8.227, 8.908, 15.412], [4.232, 8.712, 18.926], [9.331, 5.923, 22.138], [7.647, 3.407, 18.884], [0.582, 8.506, 21.037], [2.334, 4.669, 20.559], [5.939, 8.188, 13.589], [4.992, 7.515, 16.486], [3.4, 10.013, 14.16], [2.536, 1.021, 17.883], [6.507, 3.097, 16.23], [5.08, 3.522, 14.822], [1.707, 10.488, 13.774], [1.477, 5.96, 15.407], [9.918, 8.48, 16.491], [2.86, 6.197, 17.629], [4.057, 9.085, 15.544], [3.291, 4.436, 14.504]]}, "run_times": ["melt and quench of 2 cells with the learned potential PET-MAD, 64 runs (156 atoms): 2,020 to 5,730 s each on 4 vCPUs (AMD EPYC, Intel Xeon).", "r²SCAN relaxation, 128 runs (156 atoms): 102 to 724 s each on 16 vCPUs (AMD EPYC, Intel Xeon).", "HSE06 single point, 4 runs (156 atoms): 364 to 575 s each on 16 vCPUs (AMD EPYC)."]}